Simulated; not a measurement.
{"formula": "Sr3SbN", "space_group": "Pm-3m", "property": "orbital make-up of the electronic states", "method": {"name": "r²SCAN+rVV10, with Löwdin's projections of the states", "program": "our DFT code", "known_error": "In our tests on 61 crystals, our DFT code and VASP agreed within 0.05 eV on a centre and 1 point on a share nine times in ten, but another choice of orbitals often changes a share by 10 to 60% of itself, and typically moves a centre by 0.1 eV, or by 0.3 for an early metal's d and 0.7 for a metal's p."}, "notes": ["Our DFT code projects the states on free atoms' orbitals, made orthogonal by Löwdin's method, and our own script averages over energy, so counts and shares are approximate.", "A shell's centre is the mean energy of the middle 80% of its filled states, over all its element's atoms, and its marks are the means around their 10% and 90% points. Its count includes its share of the bonds, so a formally empty shell has one too.", "What a shell has below the lowest energy that is counted, as in the 2s bands of N, O and F, is left out, so its count can be short.", "Energies are from the valence-band top, and states are counted down to −12 eV, or −17 for Sb 5s. A shell may have gaps between its marks, so its centre is a mean and needn't be a level. Weight in a distant band can pull a mark far out, and the centre too.", "The shares of the highest filled and the lowest empty state are means over any states that are degenerate with them. Those within 0.3 eV can differ, since a flatter band nearby can outweigh that state.", "The rest of the states lies in shells that aren't named, such as most elements' outer s, or in no orbital, as between the atoms. Most metals' empty p shells aren't projected on, so their neighbours' counts and shares take in part of that weight.", "The empty d shell of Sr is projected on for the shares, and not for the counts.", "The d shell of Sr is wide enough to take in part of the neighbours' states, so its weight in the filled states can be too high.", "These states are calculated without spin–orbit coupling, which would split Sb 5p.", "The remaining notes are on the crystal's structure and ground state.", "Without spin–orbit coupling, a narrow gap in r²SCAN+rVV10 of a compound of Sb, Te, Hg or Tl can be too wide as well as too narrow."], "caution": "The crystal's structure or ground state is in some doubt; see the notes after the results.", "values": {"filled_shells": {"Sb 5s": {"electrons_per_atom": 1.8, "centre_eV": -8.69, "lower_mark_eV": -8.8, "upper_mark_eV": -8.6}, "Sb 5p": {"electrons_per_atom": 4.9, "centre_eV": -1.86, "lower_mark_eV": -2.7, "upper_mark_eV": -1.3}, "N 2p": {"electrons_per_atom": 4.9, "centre_eV": -1.21, "lower_mark_eV": -2.2, "upper_mark_eV": -0.6}}, "shares_within_0.3_eV_of_the_valence_band_top_percent": {"N 2p": 77, "Sr 4d": 10, "Sb 5p": 9, "the rest": 5}, "shares_within_0.3_eV_of_the_conduction_band_bottom_percent": {"Sr 4d": 87, "Sb 5p": 3, "the rest": 9}, "shares_of_the_highest_filled_state_percent": {"N 2p": 79, "Sb 5p": 17, "the rest": 5}, "shares_of_the_lowest_empty_state_percent": {"Sr 4d": 90, "the rest": 10}}, "structure": {"cell": {"a": 5.163}, "sites": [["Sr", "3c", 0, 0.5, 0.5], ["Sb", "1a", 0, 0, 0], ["N", "1b", 0.5, 0.5, 0.5]], "relaxed_in": "r²SCAN+rVV10", "starting_structure": "a calculated one from the Materials Project"}, "ground_state": {"method": "r²SCAN+rVV10", "program": "our DFT code", "energy_above_hull_meV_per_atom": 0, "magnetic_order": "none"}, "notes_on_the_results": {"notes": ["The remaining notes are on the crystal's structure and ground state.", "Learned potentials relaxed some other structures of this formula and put them higher, and DFT didn't calculate them, so one may still be lower."]}, "run_times": {"this_property": ["Our DFT code, r²SCAN+rVV10 single point with density of states, 2 runs (5 atoms, 6×6×6 k-mesh, 11×11×11 k-mesh for the density of states): 8 to 10 s each on 4 vCPUs (AMD EPYC).", "Of these, the runs added for the analysis of the shells used 32 vCPU-seconds.", "Of these, the runs added for the analysis of the band edges used 40 vCPU-seconds."]}}